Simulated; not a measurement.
{"formula": "RuOI2", "space_group": "Immm", "property": "magnetic ground state among collinear orders", "method": {"name": "r²SCAN+rVV10", "program": "dft", "known_error": "On oxides and halides that come out as metals without a U in our tests, it told rightly whether a magnet has a net moment or is an antiferromagnet in 25 of 44, and gave moments to 32 of 38 that have no magnetic order. Its competing phases and elements may have used any of our builds. Put on one zero, their energies agreed within 0.13 meV per atom in nine of ten, but about one magnetic run in fifty ended in another state."}, "notes": ["The moments are spins alone, and a site's is that within a sphere whose radius is about 0.4 of its atom's shortest bond. That holds only a third to three quarters of a 4d or 5d ion's spin.", "The values with spin–orbit coupling rest on a further run, with no atom moved and the spins started along c. All the others leave it out.", "Without a U, r²SCAN+rVV10 can turn an insulating oxide or halide with moments into a metal.", "The magnetic orders were compared without spin–orbit coupling, which is strong on Ru, and can change which is lowest.", "r²SCAN+rVV10 can give a metal moments that are too large, or that the real one lacks, and can choose the wrong order."], "caution": "Some of these results are doubtful; see the notes after them.", "values": {"magnetic_order": "antiferromagnetic", "kind_of_order_is_decided_in_this_method": true, "net_moment_μB_per_formula_unit": 0.0, "site_moments_μB": {"Ru": [0.68, -0.68]}, "with_spin_orbit": {"sizes_of_spin_moments_μB": {"Ru": 0.69}}, "without_it_on_the_same_k_points": {"sizes_of_spin_moments_μB": {"Ru": 0.7}}, "list_of_orders": [{"order": "the ground state's order (spins opposed in all of the Ru–Ru pairs at 3.72 Å and all at 4.00 Å)", "energy_meV_per_magnetic_atom": -93}, {"order": "spins opposed in all of the Ru–Ru pairs at 3.72 Å and none at 4.00 Å", "energy_meV_per_magnetic_atom": -65}, {"order": "parallel spins (0.1 μB on Ru)", "energy_meV_per_magnetic_atom": -3.6}, {"order": "no moments", "energy_meV_per_magnetic_atom": 0}]}, "structure": {"cell": {"a": 3.736, "b": 4.002, "c": 13.077}, "sites": [["Ru", "2a", 0, 0, 0], ["O", "2b", 0, 0.5, 0.5], ["I", "4j", 0.5, 0, 0.3587]], "relaxed_in": "r²SCAN+rVV10", "starting_structure": "a calculated one, made by putting other elements into a structure from the Materials Project or the Crystallography Open Database and relaxing it with the learned potential PET-OMat"}, "ground_state": {"method": "r²SCAN+rVV10", "program": "dft", "energy_above_hull_meV_per_atom": 52}, "notes_on_the_results": {"notes": ["By their coarse meshes of k-points, the list's energies can be several meV off.", "The crystal's relaxation began in space group C2/m with 4 atoms in the primitive cell, and ended within 0.03 Å of the higher symmetry of space group Immm.", "Spins are opposed in all of the Ru–Ru pairs at 3.74 Å and in all at 4.00 Å. The spins form alternating (110) layers, 2.7 Å apart. The pairs that O bridges at over 140° are Ru–O–Ru at 3.74 Å (180°), all opposed.", "This is the lowest state found from 11 collinear starts. The list's distances and energies, per Ru, are from rougher runs with fewer k-points, on the structure relaxed from parallel spins. With the two compared states relaxed and with the full k-points, this state lies 53 meV per Ru below the state without moments.", "Spin–orbit coupling takes the ground state's density of states at the Fermi level from 0.11 to 0.07 per eV per atom."]}}